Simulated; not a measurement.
{"formula": "Rb2AgInAs2", "space_group": "Ibam", "property": "refractive index and optical absorption", "method": {"name": "r²SCAN+rVV10 by independent particles, moved to HSE06's gap, without excitons, local fields, phonons or spin–orbit coupling", "program": "dft", "known_error": "In our tests on 54 crystals with direct gaps over 1.2 eV, it missed the refractive index measured below the gap by 3% on average, while Abbe numbers were about a quarter too high, and absorption near the edge was often only half the measured."}, "notes": ["The onsets share the error of HSE06's gap. In our tests on 80 compounds of Cu or Ag, HSE06 missed the measured gap by 0.35 eV on average, and was usually too narrow."], "caution": "Some of these results are doubtful; see the notes after them.", "values": {"refractive_index_at_long_wavelengths": 3.03, "electronic_permittivity": 9.17, "refractive_index_at_589_nm": 3.6, "refractive_index_at_589_nm_by_polarisation": {"along a": 3.86, "along b": 3.19, "along c": 3.72}, "birefringence_at_long_wavelengths": 0.34, "birefringence_at_589_nm": 0.674, "abbe_number": null, "onset_of_direct_absorption_at_1_per_μm_eV": 0.95, "onset_above_band_gap_eV": 0.1, "onset_of_direct_absorption_at_10_per_μm_eV": 2.0, "direct_absorption_at_589_nm_per_μm": 15, "efficiency_of_an_ideal_solar_cell_0.5_μm_thick_by_direct_absorption_percent": 25.4}, "structure": {"cell": {"a": 6.463, "b": 16.159, "c": 6.551}, "sites": [["Rb", "8j", 0.2286, 0.1742, 0], ["Ag", "4a", 0, 0, 0.25], ["In", "4b", 0.5, 0, 0.25], ["As", "8j", 0.2329, 0.4029, 0]], "relaxed_in": "r²SCAN+rVV10", "starting_structure": "a calculated one from the Alexandria database"}, "ground_state": {"method": "r²SCAN+rVV10", "program": "dft", "energy_above_hull_meV_per_atom": 28, "magnetic_order": "none"}, "notes_on_the_results": {"notes": ["Every transition is moved up by 0.26 eV, which makes the least direct gap 0.90 eV, as in HSE06. The band gap in HSE06 is 0.85 eV, and without phonons nothing is absorbed between the two.", "The transition across r²SCAN+rVV10's least direct gap, at Γ, is allowed: its Kane energy 2|p|²/m is 4.23 eV, as a mean over polarisations (6.1 along a, 0.00 along b and 6.6 along c). That is summed over the 2 transitions within about 0.03 eV of the lowest.", "Some polarisation reaches 1 per μm at 0.92 eV, and at 1.38 eV all of them do, a spread of 0.46 eV. By axis, it is first reached at 0.94 eV along a, 1.38 eV along b and 0.92 eV along c.", "Up to 8 eV, the mean ε₂, smoothed by 0.1 eV, has a peak of 12 at 3.9 eV.", "Light of 589 nm lies above the direct gap, so the index there is the real part of a complex one, which we haven't tested and which can change fast with the wavelength. The mean index rises by 0.0501 from 656 to 486 nm, for an Abbe number of 51.8, which doesn't count, since the crystal absorbs at or near those wavelengths.", "Sunlight (AM1.5G) offers 52.3 mA/cm² above the band gap of 0.85 eV, of which a film 500 nm thick on a mirror, with no reflection at its front, absorbs 49.0. With only the radiative loss of a perfect absorber with that gap, a film's efficiency would be 25.4%.", "Spin–orbit coupling, which is left out, narrows the band gap by 0.07 eV, and may move the onsets by as much.", "The remaining notes are on the crystal's structure and ground state.", "At its size, the gap in r²SCAN+rVV10 is typically 20 to 40% too narrow, by our tests, and can be under half the real one."]}, "run_times": {"this_property": ["HSE06 single point (12 atoms, 48 k-points): 30 s on 16 vCPUs (Intel Xeon).", "r²SCAN+rVV10 single point with independent-particle optics (12 atoms, 120 k-points, 60-point k-mesh for the optics, 141 bands, k·p interpolation between the k-points): 84 s on 4 vCPUs (Intel Xeon).", "r²SCAN+rVV10 single point with independent-particle optics (12 atoms, 120 k-points, 1 k-point for the optics, 20 empty bands): 50 s on 4 vCPUs (Intel Xeon).", "Together these used 17 vCPU-minutes."]}}